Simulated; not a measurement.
{"formula": "La4SnAsSe2", "space_group": "P2/m", "property": "optical response and colour of a metal", "method": {"name": "r²SCAN+rVV10", "program": "dft", "known_error": "In our tests on 21 metals, its reflectance near 633 nm missed the measured one by 4 percentage points in the median, but by 19 to 28 in copper, TiN and AuAl₂, and in an earlier test by 38 in VN."}, "notes": ["The spectrum is that of independent particles, without local fields or spin–orbit coupling. The free electrons' damping isn't calculated, but taken as 0.1 eV. The transitions between bands are smeared by 0.1 eV, and their lifetimes, which would smooth peaks and dips, are left out.", "A reflectance is a flat surface's at normal incidence, and the colour is that of its mirror reflection in daylight. They and ε are means over polarisations. The film is free-standing and has that mean ε, and the sunlight is AM1.5G. The sphere is far smaller than the wavelength, and a value for a range is a mean over photon energy.", "r²SCAN+rVV10 misplaces the f levels of La, so the transitions from or to them are unreliable.", "The lowest plasmon is taken as the first energy at which ε₁ rises through zero with an ε₂ under 2, or under 5 if that zero is sharp. The strongest peak of energy loss can lie far higher. Over 8 eV ε₁ often grazes zero, so the plasmon can be many eV wide, and another zero could have counted. Its energy hasn't been tested against measurement."], "structure": {"cell": {"a": 7.615, "b": 4.429, "c": 7.669, "beta": 109.61}, "sites": [["La", "2m", 0.2448, 0, 0.7427], ["La", "2n", 0.251, 0.5, 0.2561], ["Sn", "1a", 0, 0, 0], ["As", "1f", 0, 0.5, 0.5], ["Se", "1e", 0.5, 0.5, 0], ["Se", "1g", 0.5, 0, 0.5]], "relaxed_in": "r²SCAN+rVV10", "starting_structure": "a calculated one from the Alexandria database"}, "values": {"unscreened_plasma_energy_of_free_electrons_eV": 3.08, "least_unscreened_plasma_energy_over_polarisations_eV": 3.03, "polarisation_of_plasmon_and_onset": "none, as they are those of the mean ε", "lowest_plasmon_eV": 11.63, "interband_onset_eV": null, "reflectance_percent": {"450 nm": 33, "550 nm": 30, "633 nm": 30, "650 nm": 30}, "permittivity_at_633_nm": {"ε1": 5.8, "ε2": 7.1}, "interband_ε2": {"0.5 eV": 3.4, "0.75 eV": 3.3, "1 eV": 5.8, "1.25 eV": 8.1, "1.5 eV": 8.1, "2 eV": 6.9, "3 eV": 7.8, "5 eV": 7.7}, "colour_CIELAB": {"L*": 62, "a*": 0, "b*": -3, "C*": 3}, "sunlight_absorbed_by_an_opaque_piece_percent": 66, "daylight_through_a_10_nm_film_percent": 49, "width_of_hyperbolic_range_eV": 0.0, "absorption_of_a_small_sphere_in_water_um2_per_um3": {"400 to 700 nm": 14, "700 to 1350 nm": 7.8}, "mean_interband_ε2_from_800_to_2500_nm": 5.8}, "ground_state": {"method": "r²SCAN+rVV10", "program": "dft", "energy_above_hull_meV_per_atom": 25, "magnetic_order": "none"}, "notes_on_the_results": {"notes": ["The free electrons' plasma energy is 3.08 eV (3.1 at 22° from a, 3.1 at 41° from c and 3.0 along b). The mean ε₁ first rises through zero at 0.82 eV, but with an ε₂ of 5.3 that is too damped to count as a plasmon. The lowest zero that is sharp, or has little loss, is the plasmon at 11.63 eV.", "Up to 8 eV, the mean ε₂ of the transitions between bands has local peaks of 8.3 at 1.4 eV, 8.4 at 2.7 eV, 8.4 at 4.2 eV and 7.8 at 6.4 eV. It is already over 1 at 0.3 eV, the lowest energy that is looked at, so no onset is given. A clear window, in which it stays under 1 just above the plasmon, is looked for only where the plasmon lies under 5 eV.", "At 633 nm, depending on the polarisation, the reflectance runs from 28 to 31%, a contrast of 3 points.", "Between 0.5 and 5 eV, a small sphere of it in water absorbs with its most prominent peak at 0.75 eV, where its cross-section for each volume is 15 μm² per μm³ and ε is −3.4 + 4.0i for the polarisation that absorbs most. By 5 eV that cross-section has risen further, to 43. The sphere's plasmon needs ε₁ near −3.5 and a small ε₂.", "From 6.35 eV to 6.86 eV, ε₁ is negative for one polarisation and positive for another, and that is the widest of several such stretches. But to count as hyperbolic it has to be larger in size than ε₂ in both, and no such range is 0.05 eV wide. Within that stretch it comes nearest at 6.53 eV, where ε is −0.97 + 7.9i at 5° from c and 0.88 + 7.5i nearly perpendicular to the bc plane."]}, "run_times": {"this_property": ["r²SCAN+rVV10 single point with independent-particle optics (8 atoms, 250 k-points, 168 bands, k·p interpolation between the k-points): 59 s on 16 vCPUs (AMD EPYC)."]}}